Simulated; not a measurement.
{"formula": "Mn2VSbO6", "space_group": "P2_1/c", "property": "band gap", "method": {"name": "HSE06, without phonons or spin–orbit coupling, but for the values that name the coupling", "program": "dft", "known_error": "In our tests on 44 magnetic insulators of 3d metals, HSE06 missed the measured gap, mostly an edge of absorption, by 0.7 eV on average, and was usually too wide."}, "notes": ["Whether the gap is direct is judged in the zone of the magnetic cell, which is twice as large as the crystal's primitive cell and folds its bands.", "Excitations within a partly filled d shell can absorb light far below this gap.", "That is with the moments along c, and is only an estimate, since a magnet's band edges may be other states in the two methods.", "The remaining notes are on the crystal's structure and ground state.", "r²SCAN+U can choose the wrong magnetic order, or give one to a crystal that really has none."], "structure": {"cell": {"a": 5.229, "b": 5.378, "c": 9.242, "beta": 123.56}, "sites": [["Mn", "4e", 0.2329, 0.0487, 0.7454], ["V", "2a", 0, 0, 0], ["Sb", "2d", 0.5, 0, 0.5], ["O", "4e", 0.1294, 0.1904, 0.4414], ["O", "4e", 0.2427, 0.6953, 0.4305], ["O", "4e", 0.3783, 0.0601, 0.2566]], "relaxed_in": "r²SCAN+U (U = 1.7 eV on Mn and 1 eV on V)", "starting_structure": "a calculated one from the Open Quantum Materials Database"}, "values": {"band_gap_eV": 3.13, "gap_type": "indirect", "least_direct_gap_eV": 3.18, "band_gap_with_spin_orbit_eV": 3.13, "sizes_of_the_largest_moments_within_atomic_spheres_μB": {"Mn": 4.21, "V": 1.53}}, "ground_state": {"method": "r²SCAN+U", "program": "dft", "energy_above_hull_meV_per_atom": 35, "band_gap_eV": 1.58, "band_gap_with_spin_orbit_eV": 1.58, "magnetic_order": "antiferromagnetic"}, "notes_on_the_results": {"notes": ["Spin–orbit coupling doesn't change the gap in r²SCAN+U on this structure, and so is taken not to change HSE06's."]}, "run_times": {"this_property": ["HSE06 single point with band energies (40 atoms, 16 k-points, bands at 1 k-point, spin-polarised): 7.7 min on 32 vCPUs (AMD EPYC)."]}}